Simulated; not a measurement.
{"formula": "CuZn2InSe4", "space_group": "I-42m", "property": "doping limits", "method": {"name": "r²SCAN supercells of the charged native defects, at one k-point, corrected for their size, and set against HSE06's band edges", "program": "VASP 6.6.1, with our DFT code for the band edges and the permittivity, and pydefect 0.10.1 for the correction", "known_error": "Where two crystals' limits differed by 0.75 eV or more, the one with the lower value had reached the higher measured carrier density in 26 of 26 p-type pairs, mostly against three oxides, and 36 of 47 n-type ones, and in wide gaps the limits can be too hopeful by 0.7 eV or more."}, "notes": ["The limits are from vacancies of Cu, Zn, In and Se; interstitial Cu, Zn, In and Se; the antisites Se on Cu, Se on Zn, Se on In, Cu on Se, Zn on Se, Zn on Cu, In on Se, In on Cu, In on Zn, Cu on Zn, Cu on In and Zn on In. Net charges are in brackets, with any spin. With its electrons paired, each is taken at its usual charges, or, if it has none, at growing charges of both signs, up to one that is too great for it, and beyond 4 only as far as its ions' full charges lead. Unpaired electrons are tried where one of those states has a level for them. A listed state needn't be the defect's stable one anywhere in the gap, and at a high charge may include carriers that the host traps beside it. The supercell has 48 atoms, and its images lie 10.7 Å apart. There, at one mean-value k-point, away from Γ, VASP relaxed 80 defect structures with PBEsol, and then, with r²SCAN, each defect's best at each charge that it held. A relaxation stops, often at its first step in the second functional, once it is predicted to gain under 4 meV more in the first or 8 meV in the second, and that gain is counted. One that runs out of steps may have up to 50 meV left. The size correction (after Kumagai and Oba) uses a static permittivity of 11.0 to 11.2 by axis.", "A limit is the Fermi level at which the first of these native defects costs nothing, and says nothing of whether a dopant dissolves or is shallow.", "The remaining notes are on the crystal's structure and ground state.", "r²SCAN puts Cu's and Ag's filled d levels too high, so such a compound's gap is typically 0.6 to 1.1 eV too narrow, and can close."], "values": {"host_band_gap_eV": 1.43, "p_type_limit_above_valence_band_eV": 0.28, "n_type_limit_below_conduction_band_eV": 0.17, "growth_for_these_limits": "the best for each doping"}, "structure": {"cell": {"a": 5.735, "c": 11.497}, "sites": [["Cu", "2a", 0, 0, 0], ["Zn", "4d", 0, 0.5, 0.25], ["In", "2b", 0, 0, 0.5], ["Se", "8i", 0.2356, 0.2356, 0.1284]], "relaxed_in": "r²SCAN", "starting_structure": "a calculated one from the Materials Project"}, "ground_state": {"method": "r²SCAN", "program": "our DFT code", "energy_above_hull_meV_per_atom": 5, "magnetic_order": "none"}, "notes_on_the_results": {"notes": ["Aligned by the mean electrostatic potential, HSE06's valence-band top lies 0.54 eV below r²SCAN's, and its conduction-band bottom 0.18 eV above r²SCAN's, whose gap is 0.71 eV with the supercell's settings. The chemical potentials are bounded by the crystal's competing phases, calculated in our DFT code with r²SCAN at 0 K. Any lower form of its own formula is ignored. These energies put the crystal 5 meV per atom above its competing phases of other formulas, which is within the functional's error, so it is taken as level with them, which narrows the chemical potentials' range or fixes them.", "p-type limit: 0.28 eV, counted from the valence-band top into the gap. With the Fermi level there, In on Zn (+) and Zn on Cu (+) cost nothing. By HSE06's edges that is too near the edge to tell whether p-type doping is hindered. This is with chemical potentials, counted from the elements at 0 K, of −0.42 eV for Cu, −1.66 eV for Zn, −1.74 eV for In and −0.04 eV for Se, in equilibrium with solid ZnSe from the Materials Project, solid CuInSe₂ from the Materials Project, solid Cu₂InSe₃ from OQMD and solid ZnIn₂Se₄ from the Materials Project. The limit depends on how stable solid Cu₂InSe₃ really is, for which only a predicted structure was used.", "In that growth, with the Fermi level at the valence-band top, the formation energies, in the order in which the donors would pin it, are −0.28 eV for In on Zn (+), −0.28 eV for Zn on Cu (+), 0.02 eV for In on Cu (2+), 1.32 eV for Se on Zn (2+), 2.25 eV for Se on Cu (3+), 1.65 eV for interstitial Zn (2+), 0.90 eV for interstitial Cu (+), 2.87 eV for interstitial In (3+), 1.95 eV for the Se vacancy (2+), 3.41 eV for Cu on Se (3+), 1.14 eV for Se on In (+), 3.61 eV for In on Se (3+), 1.22 eV for Se on Zn (+, spin 1/2), 1.44 eV for Se on Cu (+), 1.54 eV for In on Cu (+, spin 1/2), 3.41 eV for interstitial In (2+, spin 1/2), 3.67 eV for Cu on Se (2+, spin 1/2), 3.68 eV for In on Se (2+, spin 1/2), 3.74 eV for Zn on Se (2+), 2.47 eV for the Se vacancy (+, spin 1/2), 3.09 eV for Cu on Se (+), 3.12 eV for interstitial Zn (+, spin 1/2), 4.08 eV for interstitial In (+), 4.10 eV for In on Se (+) and 4.27 eV for Zn on Se (+, spin 1/2). Where a defect costs more at a greater charge, by these energies it never takes that charge with the Fermi level in the gap. In on Zn (+) has 4 Se at 2.59 Å, where Zn had 4 Se at 2.47 Å.", "n-type limit: 0.17 eV, counted from the conduction-band bottom into the gap. With the Fermi level there, the Cu vacancy (−) and Cu on Zn (−) cost nothing. By HSE06's edges that is too near the edge to tell whether n-type doping is hindered. This is with chemical potentials, counted from the elements at 0 K, of 0.00 eV for Cu, −0.85 eV for Zn, −0.53 eV for In and −0.85 eV for Se, in equilibrium with elemental Cu, solid ZnSe from the Materials Project and solid CuInSe₂ from the Materials Project.", "In that growth, with the Fermi level at the conduction-band bottom, the formation energies, in the order in which the acceptors would pin it, are −0.17 eV for the Cu vacancy (−), −0.17 eV for Cu on Zn (−), −0.12 eV for Zn on In (−), 0.29 eV for the Zn vacancy (2−), 0.41 eV for Cu on In (2−), 1.57 eV for the In vacancy (3−), 0.61 eV for Cu on In (−, spin 1/2), 1.63 eV for the In vacancy (2−, spin 1/2), 3.81 eV for Cu on Se (3−), 2.65 eV for the Se vacancy (2−), 1.37 eV for the Zn vacancy (−, spin 1/2), 6.02 eV for Zn on Se (4−), 4.86 eV for Zn on Se (3−, spin 1/2), 5.51 eV for In on Se (3−), 1.86 eV for In on Zn (−), 3.86 eV for interstitial Se (2−), 4.08 eV for In on Se (2−, spin 1/2), 4.49 eV for Zn on Se (2−), 2.52 eV for the Se vacancy (−, spin 1/2), 2.90 eV for Cu on Se (−), 3.27 eV for In on Se (−), 3.70 eV for interstitial Se (−, spin 1/2) and 3.79 eV for Zn on Se (−, spin 1/2). Where a defect costs more at a greater charge, by these energies it never takes that charge with the Fermi level in the gap. Around the Cu vacancy (−), its 4 nearest Se (at first 2.41 Å away) move about 0.1 Å inwards.", "Se on Cu (2+), Se on Zn (4+), Se on Zn (3+), Se on In (3+), Se on In (2+), Zn on Se (4+), Zn on Se (3+), In on Se (5+) and In on Se (4+) are left out, since each doesn't hold that charge here, and takes electrons from the valence band or from distant atoms. Cu on Se (2−) is left out, since it doesn't hold that charge here, and gives electrons to the conduction band or to distant atoms. Whether a defect holds a charge was tested only in PBEsol or r²SCAN, so a state that is left out might be held with the Fermi level between r²SCAN's band edge and HSE06's. Both limits lie beyond r²SCAN's own band edges, so such a state could pin the Fermi level sooner. A hole or an electron in a wide orbital that is made of a band's own states is taken to move with that band's edge from r²SCAN to HSE06. The formation energies above include that change, which is 0.54 eV for the Zn vacancy (−, spin 1/2) and 0.36 eV for In on Se (3−)."]}, "run_times": {"this_property": ["Our DFT code, r²SCAN single point (8 atoms, 75 k-points): 10 s on 4 vCPUs (AMD EPYC).", "Our DFT code, HSE06 single point (8 atoms, 75 k-points): 33 s on 16 vCPUs (AMD EPYC).", "Our DFT code, r²SCAN single point with band energies (8 atoms, 5×5×5 k-mesh, bands at 4 k-points): 12 s on 4 vCPUs (AMD EPYC).", "Our DFT code, r²SCAN DFPT Γ-point phonons, permittivity and Born charges with their ground state (8 atoms, 200 k-points, further k-points of its own for the field's response): 70 s on 16 vCPUs (AMD EPYC).", "pydefect, finite-size charge corrections, 129 runs: 2 to 3 s each on 4 vCPUs, summing to 4.5 min.", "Its runs, timed or not, include those on the perfect crystal, and any on an element, but not those behind its hull of competing phases."]}}